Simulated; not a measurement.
{"formula": "Hf4Al11Si", "space_group": "Pmmm", "property": "surface energy and work function", "of": {"face": "(0 1 0)", "terminations": ["Hf2Al6, with Hf2Al5Si at 1.99 Å beneath it as cut", "Hf2Al5Si, with Hf2Al6 at 1.99 Å beneath it as cut"]}, "method": {"name": "r²SCAN on a slab", "program": "dft", "known_error": "In our r²SCAN tests, work functions were 0.2 eV too low on average and up to 0.7 (37 faces of 16 crystals), and five elements' mean surface energies within 21% of measurement; compounds' are untested."}, "notes": ["The surface stress is rough: in our test on one face of a metal, it went from 0.8 to 1.9 N/m with the mesh and the thickness.", "The slab's two sides differ, so its energy and stress are their means, and any pair of numbers is in the order of the terminations.", "The slab is bare and stoichiometric. A learned potential (PET-OMat) chose its cut and starting positions, from which r²SCAN relaxed it, with its middle held. A reconstruction may have been missed, and no other thickness was tried.", "The values leave out spin–orbit coupling."], "structure": {"cell": {"a": 3.944, "b": 3.983, "c": 16.962}, "sites": [["Hf", "2q", 0, 0, 0.1215], ["Hf", "2t", 0.5, 0.5, 0.385], ["Al", "1b", 0.5, 0, 0], ["Al", "1d", 0.5, 0, 0.5], ["Al", "1e", 0, 0.5, 0], ["Al", "2q", 0, 0, 0.3727], ["Al", "2r", 0, 0.5, 0.2511], ["Al", "2s", 0.5, 0, 0.2511], ["Al", "2t", 0.5, 0.5, 0.1243], ["Si", "1g", 0, 0.5, 0.5]], "relaxed_in": "r²SCAN", "starting_structure": "a calculated one, made by putting other elements into a structure from the Materials Project or the Crystallography Open Database and relaxing it with the learned potential PET-OMat", "slab": {"atoms": 48, "thickness_A": 12.0, "surface_cell": {"a": 3.94, "b": 16.96, "gamma": 90.0}}}, "values": {"mean_surface_energy_J_per_m2": 1.64, "work_function_eV": [4.17, 4.14], "mean_tensile_surface_stress_averaged_over_directions_N_per_m": 3.0, "outer_atoms_move_out_from_slab_middle_A": [{"Hf": -0.01, "Al": {"least": -0.05, "greatest": 0.2}}, {"Hf": -0.03, "Al": {"least": 0.01, "greatest": 0.13}, "Si": 0.02}]}, "ground_state": {"method": "r²SCAN", "program": "dft", "energy_above_hull_meV_per_atom": 24, "magnetic_order": "none"}, "notes_on_the_results": {"notes": ["The cut breaks 23.9 Hf–Al (2.79 to 3.02 Å), 17.9 Al–Al (2.80 to 2.93 Å) and 6.0 Al–Si (2.80 to 2.94 Å) bonds per nm², for the two new faces together."]}, "run_times": {"this_property": ["The learned potential PET-OMat, first guess at the structure, which DFT may not use (16 atoms): 6 s on 4 vCPUs (AMD EPYC).", "The learned potential PET-OMat, screening and relaxations of candidate slabs, 3 runs (at most 112 atoms): from 50 s (1 face) to 5.2 min (14 faces) on 16 vCPUs (AMD EPYC), summing to 7.2 min.", "r²SCAN relaxation in a fixed cell, 4 runs (cell with vacuum): from 16 s (16 atoms, 100 k-points, 5 steps) to 1.8 min (80 atoms, 14 k-points, 5 steps) on 16 vCPUs (AMD EPYC), summing to 4.2 min.", "r²SCAN single point, 7 runs: from 14 s (16 atoms, 952 k-points) to 91 s (80 atoms, 30 k-points, cell with vacuum) on 16 vCPUs, summing to 4.8 min.", "Together these used 4.3 vCPU-hours.", "These runs were for 4 cuts of its faces together."]}}